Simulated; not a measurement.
{"material": "A free film of rutile (P4₂/mnm) TiO2 with (001) faces, 10 layers of cations thick, at -2% biaxial strain, bare", "series": ["A free film of rutile (P4₂/mnm) TiO2 with (001) faces, 10 layers of cations thick, bare. What changes is the strain."], "method": "Plane-wave PAW DFT in VASP 6.6.1, with static nuclei and a 600 eV cutoff, on a neutral periodic film of Ti10O20 with 14 Å of vacuum and a dipole correction. It was cut from the crystal's r²SCAN+rVV10 structure (indexed on a cell of 4.584, 4.584 and 2.951 Å at 90.0°, 90.0° and 90.0°), with a face of 4.492 × 4.492 Å at 90.0°. Energies are on a 2×2 k-mesh that is shifted off Γ. Levels are on a 4×4 one with Γ, which can miss a band's edge, and so are HSE06's energies, as differences from r²SCAN+rVV10's. One-shot HSE06 is HSE06's energy and levels on r²SCAN+rVV10's orbitals, without self-consistency. There is no vibrational energy, substrate or electrode. The learned potential PET-MAD, with an electrostatic term of ours, relaxed 155 arrangements of a face on 1 cut between the layers of cations, with the inside held, and then 10 whole films. With its steps, r²SCAN+rVV10 relaxed 1 structure. No larger cell was searched, and no other phase unless the film fell into it. Every atom was free, with no symmetry. The other functionals' values are single points on that structure and on its crystal's. By our own marks, a film keeps its phase if at most a twentieth of its middle layers' bonds break, as few are new, and as vectors they lie within 0.35 Å of the crystal's on average. A bond that moves by over 1.2 Å counts as broken.", "known_errors": ["r²SCAN+rVV10's bare surface energies, as means over Wulff shapes, against 17 measured on oxides, nearly all by calorimetry on powders: 28% off on average (our mark is 25%), and 7 are too large in size; the changes between them are 79% off (mark 50%), and 37 of 49 go the right way. This missed our marks. The measurements disagree too: monoclinic ZrO2 has 3.45 J/m² by its heat of solution (Radha et al., 2009), and 1.93 by that of adsorbing water (Drazin and Castro, 2015).", "r²SCAN+rVV10's shifts of the outer atoms, against 18 from diffraction on TiO2, Al2O3, MgO and ZnO: 64% off on average (our mark is 40%), and 12 are too large in size; 16 of 18 have the right sign. This missed our marks.", "The crystals' ionisation energies in HSE06, one-shot or self-consistent, against 9 from photoemission on oxides and GaN: 7% off on average (our mark is 10%), and 3 are too large in size; the changes between them are 71% off (mark 50%), and 24 of 27 go the right way. This missed our marks.", "A search with twice the effort, from another seed, found a lower form, by over 0.02 J/m², in 0 of 40 bare films that keep their phase. The largest gain was 0.00 J/m², or 0% of their mean surface energy.", "The records give the forms so found, but a film with no such start may have missed as much.", "In PBEsol, Quantum ESPRESSO's energies for each area differ from VASP's by 1.1% on average, in 82 of our bare films.", "On average over the 83 of our bare TiO2 films that had both, one-shot HSE06 differs from self-consistent HSE06 by 1.2% in the energy for each area, -0.04 eV (-0.4%) in the ionisation energy and +0.40 eV (+10.1%) in the gap.", "All these functionals put the anatase, brookite and α-PbO₂-type crystals under rutile, but calorimetry has the first two 27 and 7 meV per cation over it (Ranade et al., 2002), so comparisons of TiO2's phases are biased against rutile."], "thickness_at_the_crystal's_density_nm": 1.5, "r²SCAN+rVV10_phase": "Of the 36 bonds that its middle has as cut, it has broken 0, and it has made 0 new. As vectors they lie 0.21 Å from the crystal's. The coordination there is 5.5. So it keeps its phase.", "energies": {"about": "The film's energy over that of its crystal under the same strain, for the area of its two faces, so it's their mean.", "surface_energy_J_per_m2": {"r²SCAN+rVV10": 1.676, "r²SCAN": 1.431, "PBEsol": 1.3, "LDA": 1.596, "one-shot HSE06": 1.325, "spread_as_percent_of_the_main_value": 22}, "the_compound's_usual_phase": "rutile (P4₂/mnm)", "the_film's_energy_over_that_phase's_crystal_meV_per_cation": {"r²SCAN+rVV10": 453.4, "r²SCAN": 399.8, "PBEsol": 362.0, "LDA": 411.0, "one-shot HSE06": 361.7}, "its_own_crystal's_part_of_that_meV_per_cation": {"r²SCAN+rVV10": 31.2, "r²SCAN": 39.2, "PBEsol": 34.4, "LDA": 9.0, "one-shot HSE06": 28.0}}, "r²SCAN+rVV10_stress": {"about": "The film's stress beyond its crystal's, as the mean of its two faces. It's positive where a face would shrink, and x is along the cell's first axis.", "surface_stress_N_per_m": {"xx": 1.98, "yy": 1.98, "xy": -0.07}, "the_crystal's_own_GPa": {"xx": -8.42, "yy": -8.42, "xy": 0.27}}, "levels_eV": {"the_top's_vacuum_over_the_bottom's": {"r²SCAN+rVV10": 0.08, "r²SCAN": 0.08, "PBEsol": 0.08, "LDA": 0.08}, "about_the_edges": "Against the vacuum beside each face. The film's own edges are its last filled and first empty levels, wherever in the film they lie. The crystal's edges are those of the bulk, placed by the mean potential at the middle layers' cations, so they leave out surface states and confinement.", "the_film's_own_edges": {"r²SCAN+rVV10": {"top": {"ionisation_energy": 6.39, "electron_affinity": 3.75}, "bottom": {"ionisation_energy": 6.38, "electron_affinity": 3.74}, "gap": 2.64}, "one-shot HSE06": {"top": {"ionisation_energy": 7.08, "electron_affinity": 2.88}, "bottom": {"ionisation_energy": 7.07, "electron_affinity": 2.87}, "gap": 4.21}}, "the_crystal's_edges": {"r²SCAN+rVV10": {"top": {"ionisation_energy": 6.06, "electron_affinity": 3.83}, "bottom": {"ionisation_energy": 6.05, "electron_affinity": 3.82}, "gap": 2.23}, "one-shot HSE06": {"top": {"ionisation_energy": 6.76, "electron_affinity": 2.91}, "bottom": {"ionisation_energy": 6.75, "electron_affinity": 2.9}, "gap": 3.86}}}, "r²SCAN+rVV10_structure": {"about": "Coordinations are Hoppe's effective ones, with their weighted bond lengths. An anion's charge is Bader's, with its hydrogens'. A face's anions are those down to 1.2 Å under its outer layer of cations.", "space_group_within_0.05_A": "P-42_1m", "its_cut_leaves_two_like_faces": true, "the_crystal": {"coordination": 6.0, "bond_A": 1.941, "bader_charge_e": 2.37, "anions": ["4 O on 3 cations at 1.94 Å, -1.19 e"]}, "layers_of_cations_from_the_top": {"coordination": [3.9, 4.8, 5.3, 5.4, 5.5, 5.5, 5.4, 5.3, 4.8, 3.9], "bond_A": [1.813, 1.911, 1.91, 1.926, 1.925, 1.925, 1.925, 1.911, 1.912, 1.814], "bader_charge_e": [2.22, 2.32, 2.33, 2.35, 2.35, 2.35, 2.35, 2.33, 2.32, 2.22]}, "spacings_between_them_A": [0.822, 2.089, 1.075, 1.902, 1.139, 1.901, 1.076, 2.086, 0.825], "their_changes_from_the_crystal's_percent": [-45.1, 39.6, -28.2, 27.1, -23.9, 27.1, -28.1, 39.4, -44.9], "each_face's_anions_and_any_foreign_ones_inside": {"top": ["2 O on 2 cations at 1.85 Å, -1.13 e"], "bottom": ["2 O on 2 cations at 1.85 Å, -1.13 e"]}, "cell_A": [[4.492, 0.0, 0.0], [0.0, 4.492, 0.0], [0.0, 0.0, 27.7]], "fractional_positions": {"O": "0.2129 0.7866 0.7480; 0.7857 0.2137 0.7480; 0.2971 0.2979 0.6889; 0.7015 0.7024 0.6889; 0.1986 0.8008 0.6379; 0.8000 0.1994 0.6379; 0.3010 0.3018 0.5803; 0.6976 0.6984 0.5803; 0.1972 0.8021 0.5284; 0.8013 0.1980 0.5284; 0.3014 0.3022 0.4716; 0.6972 0.6980 0.4716; 0.1976 0.8017 0.4197; 0.8009 0.1984 0.4197; 0.6984 0.6992 0.3621; 0.3000 0.3008 0.3621; 0.7970 0.2022 0.3111; 0.2013 0.7978 0.3111; 0.7125 0.7134 0.2520; 0.2858 0.2866 0.2520", "Ti": "0.4993 0.5002 0.7331; 0.9993 0.0001 0.7034; 0.4993 0.5001 0.6280; 0.9993 0.0001 0.5892; 0.4993 0.5001 0.5205; 0.9993 0.0001 0.4794; 0.4992 0.5000 0.4108; 0.9992 0.0000 0.3719; 0.4992 0.5000 0.2966; 0.9992 0.0000 0.2669"}}, "run_times": ["a crystal's r²SCAN+rVV10 relaxation in VASP, with steps from PET-MAD, 3 runs (6 atoms): 218 to 370 s each on 8 vCPUs (AMD EPYC, Intel Xeon).", "a search of the faces with the learned potential PET-MAD, 2 runs (30 atoms): 60 to 93 s each on 16 vCPUs (AMD EPYC, Intel Xeon).", "a film's r²SCAN+rVV10 relaxation in VASP, with steps from PET-MAD (30 atoms): 464 s on 16 vCPUs (Intel Xeon).", "a film's single points in VASP, in r²SCAN+rVV10, r²SCAN, PBEsol and the LDA, with Bader's charges by critic2 (30 atoms): 446 s on 16 vCPUs (AMD EPYC).", "a film's one-shot HSE06 single point in VASP, after one in r²SCAN+rVV10 (30 atoms): 891 s on 16 vCPUs (AMD EPYC).", "a crystal's single points in VASP, in r²SCAN+rVV10, r²SCAN, PBEsol and the LDA, with Bader's charges by critic2, 3 runs (6 atoms): 127 to 170 s each on 8 vCPUs (AMD EPYC).", "a crystal's one-shot HSE06 single point in VASP, after one in r²SCAN+rVV10, 2 runs (6 atoms): 250 to 351 s each on 8 vCPUs (AMD EPYC).", "a crystal's r²SCAN+rVV10 relaxation in VASP, with steps from PET-MAD, 2 runs (12 to 24 atoms): 394 to 976 s each on 16 vCPUs (AMD EPYC, Intel Xeon)."]}